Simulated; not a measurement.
{"formula": "NbMoSi", "space_group": "P-62m", "property": "relaxed structure and formation energy", "method": {"name": "r²SCAN", "program": "dft", "known_error": "On alloys and other crystals with few anions or none in our tests, it missed measured formation enthalpies by 0.05 eV per atom and volumes by 1.5% on average. Its competing phases and elements may have used one too. Put on one zero, their energies agreed within 0.13 meV per atom in nine of ten, but about one magnetic run in fifty ended in another state."}, "notes": ["A learned potential took the relaxation's first steps, and DFT finished it. No distortion of lower symmetry was looked for, except any that an order of spins or orbitals brings, so the crystal may be unstable against one.", "The hull is built from a list of measured and predicted phases of these elements, in the same method. Most of those were relaxed by a learned potential and then loosely by DFT, which in a few left the potential's cell as it was.", "In our tests the cohesive energies of 22 transition metals missed by 0.4 eV per atom on average, and a compound carries its elements' errors in proportion.", "The states at the Fermi level are averaged over about 0.1 eV.", "A label such as Si1 counts that element's sites, in the structure's order.", "The formation energy is relative to bcc Nb, bcc Mo and diamond Si.", "Our list of phases has no other structure of this formula, so none was compared."], "structure": {"cell": {"a": 6.918, "c": 3.337}, "sites": [["Nb", "3f", 0.4034, 0, 0], ["Mo", "3g", 0.7414, 0, 0.5], ["Si", "1a", 0, 0, 0], ["Si", "2d", "1/3", "2/3", 0.5]], "relaxed_in": "r²SCAN", "before_relaxation": {"source": "a calculated one from the Open Quantum Materials Database", "space_group": "P-62m", "cell": {"a": 6.947, "c": 3.35}, "sites": [["Nb", "3f", 0.4029, 0, 0], ["Mo", "3g", 0.7417, 0, 0.5], ["Si", "1a", 0, 0, 0], ["Si", "2d", "1/3", "2/3", 0.5]]}}, "values": {"formation_energy_eV_per_atom": -0.586, "energy_above_hull_meV_per_atom": 0, "cohesive_energy_eV_per_atom": 6.16, "band_gap_eV": 0.0, "states_at_fermi_level_per_eV_per_atom": 0.37, "unenhanced_sommerfeld_coefficient_mJ_per_K2_per_mol_of_atoms": 0.86, "density_g_per_cm3": 7.81, "volume_Å3_per_atom": 15.37, "magnetic_order": "none", "dimensions_of_bonding": 3, "is_polar": false, "nearest_neighbours_Å": {"Mo–Si": 2.45, "Nb–Si": 2.69}, "neighbours": {"Nb": "5 Si (4 at 2.69 and 1 at 2.79 Å), 6 Mo (2 at 2.87 and 4 at 2.96 Å) and 2 Nb at 3.34 Å", "Mo": "4 Si (2 at 2.45 and 2 at 2.60 Å), 6 Nb (2 at 2.87 and 4 at 2.96 Å) and 4 Mo (2 at 3.10 and 2 at 3.34 Å)", "Si1": "6 Mo at 2.45 Å and 3 Nb at 2.79 Å", "Si2": "3 Mo at 2.60 Å and 6 Nb at 2.69 Å"}, "shortest_distances_of_other_pairs_Å": {"Si–Si": 3.34}, "lowest_mixture_of_other_formulas": [{"formula": "Nb5Si3", "space_group": "I4/mcm", "share_of_atoms": 0.5, "formation_energy_eV_per_atom": -0.738, "structure_is_from": "the Materials Project"}, {"formula": "Mo3Si", "space_group": "Pm-3n", "share_of_atoms": 0.333, "formation_energy_eV_per_atom": -0.329, "structure_is_from": "the Materials Project"}, {"formula": "NbMo4Si3", "space_group": "C2/m", "share_of_atoms": 0.167, "formation_energy_eV_per_atom": -0.471, "structure_is_from": "our own calculations"}], "energy_above_that_mixture_meV_per_atom": -29}, "notes_on_the_results": {"notes": ["The relaxed crystal is itself among the listed phases, one from OQMD.", "No lower state came from starting with parallel spins."]}, "run_times": {"relaxation_and_ground_state": ["The learned potential PET-MAD, first guess at the structure, which DFT may not use (9 atoms): 13 s on 4 vCPUs (Intel Xeon).", "r²SCAN single point, 5 runs (9 atoms): from 10 s (112 k-points, spin-polarised) to 17 s (275 k-points, spin-polarised, light settings) on 4 vCPUs (AMD EPYC), summing to 65 s.", "r²SCAN relaxation (9 atoms, 396 k-points, 7 steps): 27 s on 4 vCPUs (AMD EPYC).", "r²SCAN single point with band energies (9 atoms, 432 k-points, bands at 162 k-points): 9 s on 16 vCPUs (AMD EPYC).", "Together these used 9.4 vCPU-minutes."]}}